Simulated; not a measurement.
{"formula": "ScAuP2", "space_group": "P4/nmm", "property": "Mössbauer parameters", "of": {"nucleus": "197Au"}, "method": {"name": "r²SCAN", "program": "dft", "known_error": "Those of linear gold(I) were 11 to 38% too small, and those of square-planar gold(III) up to 1.9 mm/s off, most of all where the measured one is near zero."}, "notes": ["Spin–orbit coupling is left out, which can move the gradients at and beside Au. In our tests it moved some heavy elements' by next to nothing, and Bi's in Bi₂Se₃ by over half."], "structure": {"origin_choice": 2, "cell": {"a": 3.734, "c": 9.827}, "sites": [["Sc", "2c", 0.25, 0.25, 0.2843], ["Au", "2a", 0.75, 0.25, 0], ["P", "2b", 0.75, 0.25, 0.5], ["P", "2c", 0.25, 0.25, 0.7972]], "relaxed_in": "r²SCAN", "starting_structure": "a guess, made by putting other elements into a known structure and scaling its cell"}, "values": {"sites": {"Au": {"isomer_shift_mm_per_s": null, "quadrupole_splitting_mm_per_s": 1.43, "Vzz_1e21_V_per_m2": 13.5, "asymmetry": 0, "Vzz_axis": "along c"}}}, "ground_state": {"method": "r²SCAN", "program": "dft", "energy_above_hull_meV_per_atom": 311, "magnetic_order": "none"}, "notes_on_the_results": {"notes": ["The parameters are for atoms at rest. Velocities are for the γ ray of 77.3 keV. The splitting has the sign of eQVzz, for the ground level's tabulated quadrupole moment Q of +547 mb (Stone, IAEA, INDC(NDS)-0833, 2021).", "At Au the isomer shift comes out as +0.08 mm/s.", "By Löwdin's projections in the DFT code, Au's d orbitals hold 9.68 electrons, and dxy + dx²−y² − (dxz + dyz)/2 − dz² is +0.01, with z along the axis of Vzz. These counts move charge from anions to cations, so they compare only between sites with like neighbours, and to about 0.03 electron. A positive imbalance makes Vzz more positive, but uneven p orbitals, which aren't counted, often outweigh it.", "The isomer shift is against a source in Pt, from the density at the nucleus by a straight line that is fitted to the measured shifts of 12 sites. It misses those by nearly a fifth of their range, so the shift isn't given as a value.", "The remaining notes are on the crystal's structure and ground state.", "The crystal's relaxation began in space group Cmme with 8 atoms in the primitive cell, and ended within 0.03 Å of the higher symmetry of space group P4/nmm."]}, "run_times": {"this_property": ["r²SCAN single point with electric field gradients (8 atoms, 2,890 k-points): 36 s on 4 vCPUs (Intel Xeon).", "r²SCAN single point with electric field gradients on a coarser k-mesh as a check (8 atoms, 1,352 k-points): 19 s on 4 vCPUs (Intel Xeon).", "r²SCAN single point (8 atoms, 845 k-points): 15 s on 4 vCPUs (AMD EPYC).", "Together these used 4.7 vCPU-minutes."]}}